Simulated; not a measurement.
{"formula": "C5H4N2O2", "space_group": "Pnma", "property": "orbital make-up of the electronic states", "method": {"name": "r²SCAN+rVV10, with Löwdin's projections of the states", "program": "our DFT code", "known_error": "In our tests on 61 crystals, our DFT code and VASP agreed within 0.05 eV on a centre and 1 point on a share nine times in ten, but another choice of orbitals often changes a share by 10 to 60% of itself, and typically moves a centre by 0.1 eV, or by 0.3 for an early metal's d and 0.7 for a metal's p."}, "notes": ["Our DFT code projects the states on free atoms' orbitals, made orthogonal by Löwdin's method, and our own script averages over energy, so counts and shares are approximate.", "A shell's centre is the mean energy of the middle 80% of its filled states, over all its element's atoms, and its marks are the means around their 10% and 90% points. Its count includes its share of the bonds, so a formally empty shell has one too.", "Energies are from the valence-band top, and states are counted down to −12 eV. A shell may have gaps between its marks, so its centre is a mean and needn't be a level. Weight in a distant band can pull a mark far out, and the centre too.", "The shares of the highest filled and the lowest empty state are means over any states that are degenerate with them. Those within 0.3 eV can differ, since a flatter band nearby can outweigh that state.", "The rest of the states lies in shells that aren't named, such as most elements' outer s, or in no orbital, as between the atoms.", "The remaining notes are on the crystal's structure and ground state.", "In a crystal of molecules, the gap in r²SCAN+rVV10 was typically 35 to 45% narrower than by G₀W₀ in our tests."], "caution": "Some of these results are doubtful; see the notes after them.", "structure": {"cell": {"a": 11.278, "b": 6.087, "c": 7.264}, "sites": [["C", "4c", 0.0343, 0.25, 0.1467], ["C", "4c", 0.2304, 0.25, 0.6796], ["C", "4c", 0.3127, 0.25, 0.3921], ["C", "4c", 0.3439, 0.25, 0.756], ["C", "4c", 0.4251, 0.25, 0.4703], ["H", "4c", 0.091, 0.25, 0.3963], ["H", "4c", 0.1514, 0.25, 0.765], ["H", "4c", 0.2986, 0.25, 0.2447], ["H", "4c", 0.3558, 0.25, 0.9043], ["O", "4c", 0.0114, 0.25, 0.3243], ["O", "4c", 0.1335, 0.25, 0.0798], ["N", "4c", 0.2159, 0.25, 0.4974], ["N", "4c", 0.4409, 0.25, 0.6524]], "relaxed_in": "r²SCAN+rVV10", "starting_structure": "a measured one from the Crystallography Open Database"}, "values": {"filled_shells": {"C 2p": {"electrons_per_atom": 2.5, "centre_eV": -5.28, "lower_mark_eV": -9.9, "upper_mark_eV": -1.0}, "H 1s": {"electrons_per_atom": 0.6, "centre_eV": -6.05, "lower_mark_eV": -10.4, "upper_mark_eV": -2.9}, "O 2p": {"electrons_per_atom": 4.7, "centre_eV": -3.47, "lower_mark_eV": -7.7, "upper_mark_eV": -0.6}, "N 2p": {"electrons_per_atom": 3.5, "centre_eV": -3.92, "lower_mark_eV": -9.6, "upper_mark_eV": -0.5}}, "shares_within_0.3_eV_of_the_valence_band_top_percent": {"N 2p": 43, "O 2p": 21, "C 2p": 20, "H 1s": 4, "the rest": 11}, "shares_within_0.3_eV_of_the_conduction_band_bottom_percent": {"C 2p": 45, "N 2p": 43, "O 2p": 9, "the rest": 4}, "shares_of_the_highest_filled_state_percent": {"N 2p": 47, "C 2p": 22, "O 2p": 14, "H 1s": 4, "the rest": 14}, "shares_of_the_lowest_empty_state_percent": {"C 2p": 49, "N 2p": 39, "O 2p": 9, "the rest": 3}}, "ground_state": {"method": "r²SCAN+rVV10", "program": "our DFT code", "energy_above_hull_meV_per_atom": 244, "magnetic_order": "none"}, "notes_on_the_results": {"notes": ["What a shell has below the lowest energy that is counted, as in the 2s bands of N, O and F, is left out, so its count can be short. That limit may run through a band here, so the marks and centres of H 1s may depend on it.", "The remaining notes are on the crystal's structure and ground state.", "Its volume ends 5% smaller than in the measured structure from which it began. The calculation leaves out thermal and zero-point expansion.", "Another structure of this formula, a measured one (COD 2237770) in space group P2_1/m, made of separate C₅H₄O₂N₂ molecules whose atoms are bonded differently, lies 15 meV per atom below the crystal."]}, "run_times": {"this_property": ["Our DFT code, r²SCAN+rVV10 single point with density of states (52 atoms, 48 k-points, 360-point k-mesh for the density of states): 55 s on 16 vCPUs (AMD EPYC)."]}}